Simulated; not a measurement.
{"formula": "LaPt4In", "space_group": "F-43m", "property": "plasma frequency and Fermi velocity", "method": {"name": "r²SCAN", "program": "The DFT code and BoltzTraP2 26.3.1", "known_error": "In our tests on 28 metals, its plasma frequencies missed the measured ones by 13% in the median and were mostly too high, most of all in the magnets Fe and FeSn, at 1.7 and 2.6 times the measured."}, "notes": ["BoltzTraP2 interpolated the bands from 72 irreducible k-points. The sums over the Fermi surface are at 300 K, without spin–orbit coupling. The plasma frequency is Drude's, unscreened. All electrons are taken to have one mean free path λ, which isn't calculated. Correlations that make electrons heavier are left out."], "values": {"plasma_frequency_eV": 3.22, "rms_fermi_velocity_1e5_m_per_s": 3.98, "resistivity_times_mean_free_path_1e-16_ohm_m2": 20.1}, "structure": {"cell": {"a": 7.698}, "sites": [["La", "4a", 0, 0, 0], ["Pt", "16e", 0.6242, 0.6242, 0.6242], ["In", "4c", 0.25, 0.25, 0.25]], "relaxed_in": "r²SCAN", "starting_structure": "a calculated one from the Materials Project"}, "ground_state": {"method": "r²SCAN", "program": "dft", "energy_above_hull_meV_per_atom": 0, "magnetic_order": "none"}, "run_times": {"this_property": ["r²SCAN single point with band energies, 3 runs (6 atoms, 7×7×7 k-mesh): from 14 s (bands at 35 k-points) to 66 s (bands at 320 k-points) on 4 vCPUs, summing to 1.8 min.", "BoltzTraP2, band interpolation and Boltzmann transport, 2 runs (6 atoms, 3 bands): 5 s (35 irreducible k-points) and 5 s (72 irreducible k-points) on 4 vCPUs (AMD EPYC).", "Together these used 7.7 vCPU-minutes."]}}